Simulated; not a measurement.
{"series": "on β-Si₃N₄(0001) with 6.0 NH₂ and 6.0 NH per nm²: SnL₄ binds at N–H and loses L as HL", "what_changes": "the ligand L", "about": "These values are gathered from the members' own records, and the series may have further members that aren't given here. A pair of members is compared in the methods that have both. The methods disagree on it if two put it in opposite orders, each by more than any stated margin, and it's otherwise too close to tell if one is within that margin. Signs are counted likewise. A percentage is null where the mean size is within the margin. Agreement between methods doesn't show that they're right.", "quantities": [{"quantity": "the barrier from the lowest earlier minimum on the surface to the saddle, in eV", "methods_and_checks": ["Plane-wave PAW DFT on slabs in VASP 6.6.1, with no zero-point terms. A learned potential proposed the structures, r²SCAN+rVV10 converged them, and any other method is a single point on those. This sort of step missed our check against measurements. Against 4 measured apparent activation energies, of silanes with silica's OH and of water with Al–CH₃, with zero-point terms added, r²SCAN+rVV10 was off by 0.27 eV on average (31% of their mean size), and too low in 2. On the same structures the error was 0.26 eV (30%) in HSE06-D3(BJ), 0.28 eV (33%) in rev-vdW-DF2, 0.48 eV (56%) in RPBE. Of 5 differences over 0.3 eV between those cases, r²SCAN+rVV10 had the right sign in 3, and was off by 0.45 eV (55%) on average. One reference was measured in supercritical CO₂, and one is our slope through two measured rates. No barrier of a metal precursor, or on a nitride, was checked. As a rough test of energies, one molecule's ligand exchanges in r²SCAN+rVV10 released this share of a whole cycle's measured heat, which includes the film's condensation: 72% for Al₂O₃. These checks, and any counts of repeated searches, are from calculations in our DFT code, another code. On our DFT code's structures for 81 cases, VASP's barriers and energies differed from that code's by a mean 0.016 eV in r²SCAN+rVV10 (1.4% of their mean size), by 0.009 eV or less in HSE06-D3(BJ) and RPBE (under 1%), and by 0.031 eV in rev-vdW-DF2 (3%). In the 38 quickest of 64 cases that were repeated whole, r²SCAN+rVV10's values differed by a median 0.013 eV (1%). But three of those searches ended with another path or site, and had values up to fourfold, or 1.5 eV, apart. RPBE has no dispersion term, so can put a state that dispersion binds, as it does a large adsorbed molecule, far too high. The methods' agreement is therefore also counted without it. A value “on a cluster” is a hybrid's on the slab, corrected to the named method on a cluster that is cut from it, and so isn't independent of that hybrid's."], "members": [{"member": "Cl", "r²SCAN+rVV10": 1.29, "HSE06-D3(BJ)": 1.23, "rev-vdW-DF2": 1.2, "RPBE": 1.21}, {"member": "I", "note": "Its own record lists a doubt. Its largest rise ends at a product far above its lowest.", "r²SCAN+rVV10": 0.64, "HSE06-D3(BJ)": 0.63, "rev-vdW-DF2": 0.67, "RPBE": 1.12, "ωB97M-V on a cluster": 0.77}, {"member": "Me", "r²SCAN+rVV10": 1.84, "CCSD(T) on a cluster": 2.03, "HSE06-D3(BJ)": 1.9, "rev-vdW-DF2": 1.84, "RPBE": 2.27, "ωB97M-V on a cluster": 2.02}, {"member": "OMe (monomer)", "r²SCAN+rVV10": 0.68, "HSE06-D3(BJ)": 0.66, "rev-vdW-DF2": 0.59, "RPBE": 0.58, "ωB97M-V on a cluster": 0.76}], "agreement": {"margin": 0.03, "all methods but RPBE and ωB97M-V on a cluster and CCSD(T) on a cluster": {"on_each_member's_sign": {"agree": 4, "disagree": 0}, "on_each_pair's_order": {"agree": 5, "disagree": 1}}, "all methods": {"on_each_member's_sign": {"agree": 4, "disagree": 0}, "on_each_pair's_order": {"agree": 5, "disagree": 1}}, "HSE06-D3(BJ) against r²SCAN+rVV10": {"on_each_member's_sign": {"agree": 4, "disagree": 0}, "on_each_pair's_order": {"agree": 5, "disagree": 0, "too_close_to_tell": 1}, "mean_difference": -0.0075, "mean_absolute_difference_as_percent_of_the_mean_size": 3.4, "mean_absolute_difference_in_changes_between_members_as_percent_of_their_mean_size": 8.8}, "rev-vdW-DF2 against r²SCAN+rVV10": {"on_each_member's_sign": {"agree": 4, "disagree": 0}, "on_each_pair's_order": {"agree": 5, "disagree": 1}, "mean_difference": -0.0375, "mean_absolute_difference_as_percent_of_the_mean_size": 4.7, "mean_absolute_difference_in_changes_between_members_as_percent_of_their_mean_size": 10.7}, "RPBE against r²SCAN+rVV10": {"on_each_member's_sign": {"agree": 4, "disagree": 0}, "on_each_pair's_order": {"agree": 5, "disagree": 1}, "mean_difference": 0.182, "mean_absolute_difference_as_percent_of_the_mean_size": 24.5, "mean_absolute_difference_in_changes_between_members_as_percent_of_their_mean_size": 53.4}, "ωB97M-V on a cluster against r²SCAN+rVV10": {"on_each_member's_sign": {"agree": 3, "disagree": 0}, "on_each_pair's_order": {"agree": 2, "disagree": 0, "too_close_to_tell": 1}, "mean_difference": 0.13, "mean_absolute_difference_as_percent_of_the_mean_size": 12.3, "mean_absolute_difference_in_changes_between_members_as_percent_of_their_mean_size": 8.3}}}, {"quantity": "the largest rise on the whole way from the reactants to the products, any desorption included, in eV", "methods_and_checks": ["Plane-wave PAW DFT on slabs in VASP 6.6.1, with no zero-point terms. A learned potential proposed the structures, r²SCAN+rVV10 converged them, and any other method is a single point on those. This sort of step missed our check against measurements. Against 4 measured apparent activation energies, of silanes with silica's OH and of water with Al–CH₃, with zero-point terms added, r²SCAN+rVV10 was off by 0.27 eV on average (31% of their mean size), and too low in 2. On the same structures the error was 0.26 eV (30%) in HSE06-D3(BJ), 0.28 eV (33%) in rev-vdW-DF2, 0.48 eV (56%) in RPBE. Of 5 differences over 0.3 eV between those cases, r²SCAN+rVV10 had the right sign in 3, and was off by 0.45 eV (55%) on average. One reference was measured in supercritical CO₂, and one is our slope through two measured rates. No barrier of a metal precursor, or on a nitride, was checked. As a rough test of energies, one molecule's ligand exchanges in r²SCAN+rVV10 released this share of a whole cycle's measured heat, which includes the film's condensation: 72% for Al₂O₃. These checks, and any counts of repeated searches, are from calculations in our DFT code, another code. On our DFT code's structures for 81 cases, VASP's barriers and energies differed from that code's by a mean 0.016 eV in r²SCAN+rVV10 (1.4% of their mean size), by 0.009 eV or less in HSE06-D3(BJ) and RPBE (under 1%), and by 0.031 eV in rev-vdW-DF2 (3%). In the 38 quickest of 64 cases that were repeated whole, r²SCAN+rVV10's values differed by a median 0.013 eV (1%). But three of those searches ended with another path or site, and had values up to fourfold, or 1.5 eV, apart. RPBE has no dispersion term, so can put a state that dispersion binds, as it does a large adsorbed molecule, far too high. The methods' agreement is therefore also counted without it. A value “on a cluster” is a hybrid's on the slab, corrected to the named method on a cluster that is cut from it, and so isn't independent of that hybrid's."], "members": [{"member": "Cl", "r²SCAN+rVV10": 1.36, "HSE06-D3(BJ)": 1.3, "rev-vdW-DF2": 1.21, "RPBE": 1.31}, {"member": "I", "note": "Its own record lists a doubt. Its largest rise ends at a product far above its lowest.", "r²SCAN+rVV10": 1.78, "HSE06-D3(BJ)": 1.95, "rev-vdW-DF2": 1.75, "RPBE": 2.19, "ωB97M-V on a cluster": 1.8}, {"member": "Me", "r²SCAN+rVV10": 1.84, "CCSD(T) on a cluster": 2.03, "HSE06-D3(BJ)": 1.9, "rev-vdW-DF2": 1.84, "RPBE": 2.57, "ωB97M-V on a cluster": 2.02}, {"member": "OMe (monomer)", "r²SCAN+rVV10": 1.12, "HSE06-D3(BJ)": 0.88, "rev-vdW-DF2": 0.92, "RPBE": 0.66, "ωB97M-V on a cluster": 0.94}], "agreement": {"margin": 0.03, "all methods but RPBE and ωB97M-V on a cluster and CCSD(T) on a cluster": {"on_each_member's_sign": {"agree": 4, "disagree": 0}, "on_each_pair's_order": {"agree": 5, "disagree": 1}}, "all methods": {"on_each_member's_sign": {"agree": 4, "disagree": 0}, "on_each_pair's_order": {"agree": 5, "disagree": 1}}, "HSE06-D3(BJ) against r²SCAN+rVV10": {"on_each_member's_sign": {"agree": 4, "disagree": 0}, "on_each_pair's_order": {"agree": 5, "disagree": 1}, "mean_difference": -0.0175, "mean_absolute_difference_as_percent_of_the_mean_size": 8.7, "mean_absolute_difference_in_changes_between_members_as_percent_of_their_mean_size": 52.3}, "rev-vdW-DF2 against r²SCAN+rVV10": {"on_each_member's_sign": {"agree": 4, "disagree": 0}, "on_each_pair's_order": {"agree": 6, "disagree": 0}, "mean_difference": -0.095, "mean_absolute_difference_as_percent_of_the_mean_size": 6.2, "mean_absolute_difference_in_changes_between_members_as_percent_of_their_mean_size": 27.9}, "RPBE against r²SCAN+rVV10": {"on_each_member's_sign": {"agree": 4, "disagree": 0}, "on_each_pair's_order": {"agree": 6, "disagree": 0}, "mean_difference": 0.157, "mean_absolute_difference_as_percent_of_the_mean_size": 27.0, "mean_absolute_difference_in_changes_between_members_as_percent_of_their_mean_size": 156.2}, "ωB97M-V on a cluster against r²SCAN+rVV10": {"on_each_member's_sign": {"agree": 3, "disagree": 0}, "on_each_pair's_order": {"agree": 3, "disagree": 0}, "mean_difference": 0.00667, "mean_absolute_difference_as_percent_of_the_mean_size": 8.0, "mean_absolute_difference_in_changes_between_members_as_percent_of_their_mean_size": 50.0}}}, {"quantity": "the saddle's energy from the gas, in eV", "methods_and_checks": ["Plane-wave PAW DFT on slabs in VASP 6.6.1, with no zero-point terms. A learned potential proposed the structures, r²SCAN+rVV10 converged them, and any other method is a single point on those. This sort of step missed our check against measurements. Against 4 measured apparent activation energies, of silanes with silica's OH and of water with Al–CH₃, with zero-point terms added, r²SCAN+rVV10 was off by 0.27 eV on average (31% of their mean size), and too low in 2. On the same structures the error was 0.26 eV (30%) in HSE06-D3(BJ), 0.28 eV (33%) in rev-vdW-DF2, 0.48 eV (56%) in RPBE. Of 5 differences over 0.3 eV between those cases, r²SCAN+rVV10 had the right sign in 3, and was off by 0.45 eV (55%) on average. One reference was measured in supercritical CO₂, and one is our slope through two measured rates. No barrier of a metal precursor, or on a nitride, was checked. As a rough test of energies, one molecule's ligand exchanges in r²SCAN+rVV10 released this share of a whole cycle's measured heat, which includes the film's condensation: 72% for Al₂O₃. These checks, and any counts of repeated searches, are from calculations in our DFT code, another code. On our DFT code's structures for 81 cases, VASP's barriers and energies differed from that code's by a mean 0.016 eV in r²SCAN+rVV10 (1.4% of their mean size), by 0.009 eV or less in HSE06-D3(BJ) and RPBE (under 1%), and by 0.031 eV in rev-vdW-DF2 (3%). In the 38 quickest of 64 cases that were repeated whole, r²SCAN+rVV10's values differed by a median 0.013 eV (1%). But three of those searches ended with another path or site, and had values up to fourfold, or 1.5 eV, apart. RPBE has no dispersion term, so can put a state that dispersion binds, as it does a large adsorbed molecule, far too high. The methods' agreement is therefore also counted without it. A value “on a cluster” is a hybrid's on the slab, corrected to the named method on a cluster that is cut from it, and so isn't independent of that hybrid's."], "members": [{"member": "Cl", "r²SCAN+rVV10": 0.11, "HSE06-D3(BJ)": -0.09, "rev-vdW-DF2": 0.16, "RPBE": 1.31, "ωB97M-V on a cluster": 0.03}, {"member": "I", "note": "Its own record lists a doubt. Its largest rise ends at a product far above its lowest.", "r²SCAN+rVV10": 0.05, "HSE06-D3(BJ)": -0.33, "rev-vdW-DF2": 0.14, "RPBE": 1.98, "ωB97M-V on a cluster": 0.0}, {"member": "Me", "r²SCAN+rVV10": 1.34, "CCSD(T) on a cluster": 1.48, "HSE06-D3(BJ)": 1.34, "rev-vdW-DF2": 1.41, "RPBE": 2.57, "ωB97M-V on a cluster": 1.48}, {"member": "OMe (monomer)", "r²SCAN+rVV10": -1.02, "HSE06-D3(BJ)": -0.96, "rev-vdW-DF2": -0.84, "RPBE": 0.66, "ωB97M-V on a cluster": -0.9}], "agreement": {"margin": 0.03, "all methods but RPBE and ωB97M-V on a cluster and CCSD(T) on a cluster": {"on_each_member's_sign": {"agree": 2, "disagree": 2}, "on_each_pair's_order": {"agree": 5, "disagree": 0, "too_close_to_tell": 1}}, "all methods": {"on_each_member's_sign": {"agree": 1, "disagree": 3}, "on_each_pair's_order": {"agree": 5, "disagree": 1}}, "HSE06-D3(BJ) against r²SCAN+rVV10": {"on_each_member's_sign": {"agree": 2, "disagree": 2}, "on_each_pair's_order": {"agree": 6, "disagree": 0}, "mean_difference": -0.13, "mean_absolute_difference_as_percent_of_the_mean_size": 25.4, "mean_absolute_difference_in_changes_between_members_as_percent_of_their_mean_size": 21.3}, "rev-vdW-DF2 against r²SCAN+rVV10": {"on_each_member's_sign": {"agree": 4, "disagree": 0}, "on_each_pair's_order": {"agree": 5, "disagree": 0, "too_close_to_tell": 1}, "mean_difference": 0.0975, "mean_absolute_difference_as_percent_of_the_mean_size": 15.5, "mean_absolute_difference_in_changes_between_members_as_percent_of_their_mean_size": 5.7}, "RPBE against r²SCAN+rVV10": {"on_each_member's_sign": {"agree": 3, "disagree": 1}, "on_each_pair's_order": {"agree": 5, "disagree": 1}, "mean_difference": 1.51, "mean_absolute_difference_as_percent_of_the_mean_size": 239.7, "mean_absolute_difference_in_changes_between_members_as_percent_of_their_mean_size": 37.0}, "ωB97M-V on a cluster against r²SCAN+rVV10": {"on_each_member's_sign": {"agree": 2, "disagree": 0, "too_close_to_tell": 2}, "on_each_pair's_order": {"agree": 5, "disagree": 0, "too_close_to_tell": 1}, "mean_difference": 0.0325, "mean_absolute_difference_as_percent_of_the_mean_size": 15.5, "mean_absolute_difference_in_changes_between_members_as_percent_of_their_mean_size": 11.6}}}, {"quantity": "the adsorption energy, in eV", "methods_and_checks": ["Plane-wave PAW DFT on slabs in VASP 6.6.1, with no zero-point terms. A learned potential proposed the structures, r²SCAN+rVV10 converged them, and any other method is a single point on those. This sort of step missed our check against measurements. Against 4 measured apparent activation energies, of silanes with silica's OH and of water with Al–CH₃, with zero-point terms added, r²SCAN+rVV10 was off by 0.27 eV on average (31% of their mean size), and too low in 2. On the same structures the error was 0.26 eV (30%) in HSE06-D3(BJ), 0.28 eV (33%) in rev-vdW-DF2, 0.48 eV (56%) in RPBE. Of 5 differences over 0.3 eV between those cases, r²SCAN+rVV10 had the right sign in 3, and was off by 0.45 eV (55%) on average. One reference was measured in supercritical CO₂, and one is our slope through two measured rates. No barrier of a metal precursor, or on a nitride, was checked. As a rough test of energies, one molecule's ligand exchanges in r²SCAN+rVV10 released this share of a whole cycle's measured heat, which includes the film's condensation: 72% for Al₂O₃. These checks, and any counts of repeated searches, are from calculations in our DFT code, another code. On our DFT code's structures for 81 cases, VASP's barriers and energies differed from that code's by a mean 0.016 eV in r²SCAN+rVV10 (1.4% of their mean size), by 0.009 eV or less in HSE06-D3(BJ) and RPBE (under 1%), and by 0.031 eV in rev-vdW-DF2 (3%). In the 38 quickest of 64 cases that were repeated whole, r²SCAN+rVV10's values differed by a median 0.013 eV (1%). But three of those searches ended with another path or site, and had values up to fourfold, or 1.5 eV, apart. RPBE has no dispersion term, so can put a state that dispersion binds, as it does a large adsorbed molecule, far too high. The methods' agreement is therefore also counted without it. A value “on a cluster” is a hybrid's on the slab, corrected to the named method on a cluster that is cut from it, and so isn't independent of that hybrid's."], "members": [{"member": "Cl", "r²SCAN+rVV10": -1.19, "HSE06-D3(BJ)": -1.32, "rev-vdW-DF2": -1.04, "RPBE": 0.09}, {"member": "I", "note": "Its own record lists a doubt. Its largest rise ends at a product far above its lowest.", "r²SCAN+rVV10": -0.59, "HSE06-D3(BJ)": -0.96, "rev-vdW-DF2": -0.53, "RPBE": 0.86, "ωB97M-V on a cluster": -0.76}, {"member": "Me", "r²SCAN+rVV10": -0.51, "CCSD(T) on a cluster": -0.55, "HSE06-D3(BJ)": -0.56, "rev-vdW-DF2": -0.43, "RPBE": 0.3, "ωB97M-V on a cluster": -0.54}, {"member": "OMe (monomer)", "r²SCAN+rVV10": -1.7, "HSE06-D3(BJ)": -1.62, "rev-vdW-DF2": -1.43, "RPBE": 0.08, "ωB97M-V on a cluster": -1.65}], "agreement": {"margin": 0.03, "all methods but RPBE and ωB97M-V on a cluster and CCSD(T) on a cluster": {"on_each_member's_sign": {"agree": 4, "disagree": 0}, "on_each_pair's_order": {"agree": 6, "disagree": 0}}, "all methods": {"on_each_member's_sign": {"agree": 0, "disagree": 4}, "on_each_pair's_order": {"agree": 4, "disagree": 1, "too_close_to_tell": 1}}, "HSE06-D3(BJ) against r²SCAN+rVV10": {"on_each_member's_sign": {"agree": 4, "disagree": 0}, "on_each_pair's_order": {"agree": 6, "disagree": 0}, "mean_difference": -0.118, "mean_absolute_difference_as_percent_of_the_mean_size": 15.8, "mean_absolute_difference_in_changes_between_members_as_percent_of_their_mean_size": 34.3}, "rev-vdW-DF2 against r²SCAN+rVV10": {"on_each_member's_sign": {"agree": 4, "disagree": 0}, "on_each_pair's_order": {"agree": 6, "disagree": 0}, "mean_difference": 0.14, "mean_absolute_difference_as_percent_of_the_mean_size": 14.0, "mean_absolute_difference_in_changes_between_members_as_percent_of_their_mean_size": 16.8}, "RPBE against r²SCAN+rVV10": {"on_each_member's_sign": {"agree": 0, "disagree": 4}, "on_each_pair's_order": {"agree": 4, "disagree": 1, "too_close_to_tell": 1}, "mean_difference": 1.33, "mean_absolute_difference_as_percent_of_the_mean_size": 133.3, "mean_absolute_difference_in_changes_between_members_as_percent_of_their_mean_size": 73.9}, "ωB97M-V on a cluster against r²SCAN+rVV10": {"on_each_member's_sign": {"agree": 3, "disagree": 0}, "on_each_pair's_order": {"agree": 3, "disagree": 0}, "mean_difference": -0.05, "mean_absolute_difference_as_percent_of_the_mean_size": 8.9, "mean_absolute_difference_in_changes_between_members_as_percent_of_their_mean_size": 18.5}}}, {"quantity": "the reaction energy, in eV", "methods_and_checks": ["Plane-wave PAW DFT on slabs in VASP 6.6.1, with no zero-point terms. A learned potential proposed the structures, r²SCAN+rVV10 converged them, and any other method is a single point on those. This sort of step missed our check against measurements. Against 4 measured apparent activation energies, of silanes with silica's OH and of water with Al–CH₃, with zero-point terms added, r²SCAN+rVV10 was off by 0.27 eV on average (31% of their mean size), and too low in 2. On the same structures the error was 0.26 eV (30%) in HSE06-D3(BJ), 0.28 eV (33%) in rev-vdW-DF2, 0.48 eV (56%) in RPBE. Of 5 differences over 0.3 eV between those cases, r²SCAN+rVV10 had the right sign in 3, and was off by 0.45 eV (55%) on average. One reference was measured in supercritical CO₂, and one is our slope through two measured rates. No barrier of a metal precursor, or on a nitride, was checked. As a rough test of energies, one molecule's ligand exchanges in r²SCAN+rVV10 released this share of a whole cycle's measured heat, which includes the film's condensation: 72% for Al₂O₃. These checks, and any counts of repeated searches, are from calculations in our DFT code, another code. On our DFT code's structures for 81 cases, VASP's barriers and energies differed from that code's by a mean 0.016 eV in r²SCAN+rVV10 (1.4% of their mean size), by 0.009 eV or less in HSE06-D3(BJ) and RPBE (under 1%), and by 0.031 eV in rev-vdW-DF2 (3%). In the 38 quickest of 64 cases that were repeated whole, r²SCAN+rVV10's values differed by a median 0.013 eV (1%). But three of those searches ended with another path or site, and had values up to fourfold, or 1.5 eV, apart. RPBE has no dispersion term, so can put a state that dispersion binds, as it does a large adsorbed molecule, far too high. The methods' agreement is therefore also counted without it. A value “on a cluster” is a hybrid's on the slab, corrected to the named method on a cluster that is cut from it, and so isn't independent of that hybrid's."], "members": [{"member": "Cl", "r²SCAN+rVV10": 0.17, "HSE06-D3(BJ)": -0.03, "rev-vdW-DF2": 0.17, "RPBE": 0.74, "ωB97M-V on a cluster": 0.03}, {"member": "I", "note": "Its own record lists a doubt. Its largest rise ends at a product far above its lowest.", "r²SCAN+rVV10": 0.52, "HSE06-D3(BJ)": 0.28, "rev-vdW-DF2": 0.53, "RPBE": 1.32}, {"member": "Me", "r²SCAN+rVV10": -0.66, "CCSD(T) on a cluster": -0.8, "HSE06-D3(BJ)": -0.75, "rev-vdW-DF2": -0.6, "RPBE": 0.01, "ωB97M-V on a cluster": -0.76}, {"member": "OMe (monomer)", "note": "In rev-vdW-DF2 and RPBE another of its products lies lower.", "r²SCAN+rVV10": -0.72, "HSE06-D3(BJ)": -0.74, "rev-vdW-DF2": -0.45, "RPBE": 0.88}], "agreement": {"margin": 0.03, "all methods but RPBE and ωB97M-V on a cluster and CCSD(T) on a cluster": {"on_each_member's_sign": {"agree": 3, "disagree": 0, "too_close_to_tell": 1}, "on_each_pair's_order": {"agree": 5, "disagree": 1}}, "all methods": {"on_each_member's_sign": {"agree": 1, "disagree": 1, "too_close_to_tell": 2}, "on_each_pair's_order": {"agree": 4, "disagree": 2}}, "HSE06-D3(BJ) against r²SCAN+rVV10": {"on_each_member's_sign": {"agree": 3, "disagree": 0, "too_close_to_tell": 1}, "on_each_pair's_order": {"agree": 5, "disagree": 0, "too_close_to_tell": 1}, "mean_difference": -0.138, "mean_absolute_difference_as_percent_of_the_mean_size": 26.6, "mean_absolute_difference_in_changes_between_members_as_percent_of_their_mean_size": 16.9}, "rev-vdW-DF2 against r²SCAN+rVV10": {"on_each_member's_sign": {"agree": 4, "disagree": 0}, "on_each_pair's_order": {"agree": 5, "disagree": 1}, "mean_difference": 0.085, "mean_absolute_difference_as_percent_of_the_mean_size": 16.4, "mean_absolute_difference_in_changes_between_members_as_percent_of_their_mean_size": 18.9}, "RPBE against r²SCAN+rVV10": {"on_each_member's_sign": {"agree": 2, "disagree": 1, "too_close_to_tell": 1}, "on_each_pair's_order": {"agree": 4, "disagree": 2}, "mean_difference": 0.91, "mean_absolute_difference_as_percent_of_the_mean_size": 175.8, "mean_absolute_difference_in_changes_between_members_as_percent_of_their_mean_size": 70.8}, "ωB97M-V on a cluster against r²SCAN+rVV10": {"on_each_member's_sign": {"agree": 1, "disagree": 0, "too_close_to_tell": 1}, "on_each_pair's_order": {"agree": 1, "disagree": 0}, "mean_difference": -0.12, "mean_absolute_difference_as_percent_of_the_mean_size": 28.9, "mean_absolute_difference_in_changes_between_members_as_percent_of_their_mean_size": 4.8}}}]}